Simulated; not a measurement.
{"formula": "TlLa(SeO3)2", "space_group": "C2/c", "property": "spin–orbit splittings at the band edges", "method": {"name": "r²SCAN with spin–orbit coupling", "program": "dft", "known_error": "In our tests on 11 semiconductors with no atom heavier than tellurium, r²SCAN's split-off energies were typically 5% under the measured ones (in Carrier and Wei, arXiv:cond-mat/0403409), while its gaps are usually too narrow, and its spin splittings have had only one test against measurement (Sakano et al., arXiv:1205.3005)."}, "notes": ["The bands, and so the gap, were made self-consistent with spin–orbit coupling, with no atom moved.", "The crystal has an inversion, which with time reversal keeps every level twofold, so no band's spins are split.", "Coordinates of k are in the reciprocal axes of the conventional cell.", "The remaining notes are on the crystal's structure and ground state.", "The gap in r²SCAN is typically 20 to 30% too narrow, by our tests."], "values": {"r²SCAN_gap_without_the_coupling_eV": 4.1, "r²SCAN_gap_with_the_coupling_eV": 4.0, "valence_top_at": "near k = (0.29, 0, 0)", "conduction_bottom_at": "near k = (0.37, 0, −0.25)", "valence_spin_splitting_meV": 0, "valence_spin_splitting_coefficient_α_eV_Å": 0, "conduction_spin_splitting_meV": 0, "conduction_spin_splitting_coefficient_α_eV_Å": 0}, "structure": {"cell": {"a": 8.665, "b": 10.941, "c": 7.784, "beta": 106.44}, "sites": [["Tl", "4e", 0, 0.1624, 0.25], ["La", "4e", 0, 0.562, 0.25], ["Se", "8f", 0.2044, 0.1221, 0.8035], ["O", "8f", 0.0939, 0.3862, 0.074], ["O", "8f", 0.1857, 0.2687, 0.7326], ["O", "8f", 0.2232, 0.0403, 0.6264]], "relaxed_in": "r²SCAN", "starting_structure": "a calculated one from the Alexandria database"}, "ground_state": {"method": "r²SCAN", "program": "dft", "energy_above_hull_meV_per_atom": 15, "magnetic_order": "none"}, "notes_on_the_results": {"notes": ["Without the coupling, neither edge is a threefold level that lies clear of the other bands, so no split-off energy is given."]}, "run_times": {"this_property": ["r²SCAN+SOC single point with band energies (20 atoms, 30 k-points, with a search for the band edges over many further k-points): 23 s on 16 vCPUs (AMD EPYC)."]}}